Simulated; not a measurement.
{"film": "amorphous In–Ga oxide (In:Ga = 1:1)", "defect": "one or two trapped holes", "series": "Trapped holes in amorphous In–Ga oxide (In:Ga = 1:1), from site to site", "method": "Plane-wave PAW DFT in our DFT code, at the one k-point (¼, ¼, ¼) and at the film's own fixed lattice. r²SCAN found the structures, with the middle of a smooth cutoff at 330 eV in the searches and then at 540 eV. HSE06, DD-PBE0 and HISS are single points at those structures, at 510 eV. DD-PBE0 has 1/ε∞ = 0.275 of exact exchange, by the film's calculated ε∞, and HISS is a double range-separated hybrid. An even number of electrons was relaxed without spin, and then tested for a lower magnetic state in r²SCAN, but not in the hybrids. \"HSE06, relaxed\" is no single point, but has each structure converged again in HSE06. At each charge DFT relaxed starting structures about the site. Where a first round of those gave a form of the wanted sort, with an even number of electrons, a learned potential proposed more. The lowest form of that sort was taken, which needn't be the lowest in the cell. Where hops were searched, it then settled, step by step, into any lower minimum that it reaches with its charge kept, either over less than 0.2 eV or, if that minimum is no hop away, by a way no higher than its lowest hop. The film wasn't annealed about it. No atom comes or goes, and charge 0 is the perfect film. At +2 two O are bonded, as a peroxide. The first starts lay within about 3.5 Å of the chosen O, and were followed wherever they relaxed to. At +1 one hole is trapped, within 4.2 Å of the chosen O, and may lie on other atoms. A single hole counts as trapped if two atoms have at least 0.45 of its spin in r²SCAN, by Hirshfeld's moments. r²SCAN tends to spread a hole, and to distort the film too little about it. It may find none where a hybrid would, and the hybrids' single points may bind one too weakly. That, or a missed form, would make the correlation energy U too low. So a hole was also relaxed in HSE06 directly, with the metals pushed back from one O near the defect, and the spin set there. It began from r²SCAN's lowest minimum, or from the form with no hole, and r²SCAN's starts may include its result. In \"HSE06, relaxed\", levels and comparisons between sites take the lower of the two forms, unless that hole went over 4.2 Å away. Where it's over 0.1 eV the lower, those comparisons leave out the other methods' values that involve this charge, as a film's means always do. They leave out those values in every method where HSE06's hole didn't stay at the defect, and r²SCAN's lies over 0.2 eV above one that spread or went elsewhere. A formation energy has the Fermi level at the same method's conduction edge and has Kumagai and Oba's correction for a charge's images. A level (q/q′) is the Fermi level at which those charges' lowest forms tie. Unless they say otherwise, levels are counted from the same method's conduction edge in the perfect cell, with its atoms at rest, so a positive one is in the band. The valence edge is that cell's highest filled level, and a level under it means that the holes would rather be in the band. Two charges' forms may lie at different places, and what is calculated from both then includes the energy of that move. The edges are from a 2×2×2 mesh through Γ. Electrons that spread over more than a quarter of the atoms are the band's, and give no value. Atoms' charges and spins, lengths and harmonic wavenumbers are r²SCAN's, the last with all but the defect's own atoms held. A free energy adds the ideal gases, those atoms' modes and an O₂'s spin states, less the chosen O's three modes for each O of the film that those atoms include or replace, and no other change in the film's vibrations or edges. To see whether the glass itself had relaxed, each of r²SCAN's forms was undone and relaxed, which can miss a gain. A form one hop away wasn't, and may include one. It's the end of a hop that was recorded, and others may end lower. In, Ga and Zn count as bonded to O, F or N within 2.65, 2.35 and 2.5 Å, and to Cl within 0.35 more. Two anions are bonded within 2.1 Å, or 2.3 with Cl. A metal's count of O leaves out an added O₂. Its bond to O is broken or made if it passes that length by 0.15 Å on both sides. Coordinates are in Å from the middle of the defect's anions, or from the O that has most of a lone hole, as are a form's distances to the chosen site and to other forms. The film's change leaves out any atom that is added or taken out, with its bonds.", "film's_making": "The film is modelled by 8 cubic, periodic and stoichiometric cells of 180 atoms, with no surface and no hydrogen of their own. A learned potential cooled each from a melt, at 10 K/ps from 1,900 to 700 K, at no pressure. r²SCAN relaxed the cells to zero pressure, though a cube keeps a shear stress of about 1 GPa, and aged them: it put a vacancy (neutral, and +2) or a proton at each O, or a hydride beside each metal atom, relaxed, undid that and relaxed again, and kept any form that was over 0.04 eV lower with no O–O or metal–metal bond. A wider search can still find lower ones. A sputtered or ALD film isn't made so, and its structure may differ.", "known_errors": "At 30 sites of ten such defects in three compositions, r²SCAN's search was repeated with up to twice the starts and other random shakes. Of their 55 forms, 51 kept their energy within 0.05 eV. The other four differed by 0.3 to 0.5 eV (20 to 35% of r²SCAN's mean gap), two each way, so a search can miss a lower form. In cells four times as large, relaxed again in r²SCAN at the lower cutoff and with no new search, 55 formation energies moved by 0.13 eV, and 39 levels by 0.12 (root mean squares; both about 9% of that gap). Those of charged added O, of two holes and of two trapped electrons moved by up to 0.5. One lone hole spread further there. At the same structures, 16 r²SCAN levels differed in VASP by 0.04 eV, and 47 formation energies by 0.08 (root mean squares; 3 and 6% of that gap). From each method's conduction edge, 27 two-electron levels of added O, and of N, F or Cl in an O's place, lay on average 0.60 eV higher in r²SCAN than in the RPA with G₀W₀'s edge, and 0.42 higher in HSE06 (20 and 14% of G₀W₀'s gap). DD-PBE0's and HISS's differed from the RPA's by 2 and 4% of it (root mean squares).", "lab_check": "No energy or level of this defect in an amorphous film was compared with a measurement, so those and their trends with composition are unchecked. We found no sound measured energy of a peroxide of In, Ga or Zn. In crystals, the enthalpies of making Li₂O₂, SrO₂ and BaO₂ from their metals' oxides and O₂ were compared with measured ones, at 298 K and with r²SCAN's harmonic modes. HSE06's were too high by 0.29 eV for each added O (a root mean square; 49% of their size), which misses our bar of 0.2 eV, DD-PBE0's by 49%, HISS's by 41% and r²SCAN's by 27%. HSE06's changes between metals were off by 17% of the measured changes, within our bar of 50%. In crystalline β-Ga₂O₃ a spin resonance is put down to a hole that traps itself on one O, though that is disputed. r²SCAN's search found none there, which is a miss. HSE06's direct relaxation was added after that, and so doesn't count, but traps one, with its level 0.14 eV (3% of the gap) over the valence edge. HSE06's gap of amorphous InGaZnO₄ is 21% under measured ones, and DD-PBE0's and HISS's are 8 to 9% over.", "cell": {"atoms": "In36 Ga36 O108", "side_Å": 13.2, "film's_density_g/cm³": 6.02}, "site": "cell 3, site 175, an O that was chosen for having the largest share of its cell's highest filled level in r²SCAN", "that_O_in_the_perfect_film": {"its_metals_(and_how_many_O_each_has)": "Ga at 1.82 Å (4 O), Ga at 1.88 Å (5 O), In at 2.26 Å (6 O)", "Bader_charge_e": -1.29, "electron's_potential_energy_over_the_mean_at_O_eV": 0.37, "atoms_within_3.5_Å_of_it_xyz": "O 0.00 0.00 0.00; Ga -0.78 1.39 0.87; Ga 1.24 0.71 -1.22; In 0.47 -1.87 1.18; O 2.44 1.02 0.41; O 0.07 0.25 -2.69; O 0.36 1.60 2.33; O -2.40 0.85 1.59; O 2.34 -1.93 0.18; O -0.75 -2.97 -0.01; O -0.53 -1.22 2.90; O -0.90 3.09 0.08; O 1.53 2.55 -1.65; O 2.66 -0.11 -2.14"}, "cell's_gap_eV": {"r²SCAN": 1.75, "HSE06": 2.8, "DD-PBE0": 3.75, "HISS": 3.79, "HSE06, relaxed": 2.83}, "calculated_static_permittivity_in_the_correction": 12.9, "charges": [{"charge": "+2", "starting_structures": "50, of which 1 shared their charge with a band, or had no bond to hold it", "it_is": "a peroxide ion", "bonds": ["O–O at 1.501 Å"], "its_anions": [{"atom": "O", "its_metals_(and_how_many_O_each_has)": "In at 2.23 Å (5 O)", "Bader_charge_e": -0.62}, {"atom": "O", "its_metals_(and_how_many_O_each_has)": "Ga at 1.88 Å (4 O), Ga at 1.98 Å (4 O)", "Bader_charge_e": -0.76}], "from_the_chosen_site_Å": 1.47, "film's_change": {"furthest_move": "O by 1.16 Å", "move_over_0.5_Å": "5 O", "bonds_broken": "2 In–O and 2 Ga–O", "bonds_made": "2 In–O"}, "atoms_within_3.5_Å_xyz": "O -0.28 -0.12 -0.69; O 0.28 0.12 0.69; Ga 1.97 0.74 0.13; Ga -0.40 1.44 1.99; In -0.14 1.49 -2.22; O 1.47 2.20 -0.86; O 2.75 -0.36 -1.08; In 0.70 -1.79 -2.52; O -0.50 3.08 1.12; O -0.16 -3.11 1.32; O -1.86 0.72 2.84; O -0.74 -0.46 -3.37", "its_own_atoms'_wavenumbers_cm⁻¹": [811, 551, 414, 339, 262, 210], "formation_energy_eV": {"r²SCAN": 3.37, "HSE06": 3.75, "DD-PBE0": 4.59, "HISS": 4.78, "HSE06, relaxed": 3.82}, "of_which_the_images'_correction_in_r²SCAN_eV": 0.43}, {"charge": "+1", "starting_structures": "11, of which 1 spread the hole over many atoms", "atoms_with_at_least_0.1_of_the_hole's_spin": [{"atom": "O", "its_metals_(and_how_many_O_each_has)": "Ga at 1.86 Å (4 O), Ga at 1.89 Å (5 O)", "Bader_charge_e": -0.96, "spin": 0.54}, {"atom": "O", "its_metals_(and_how_many_O_each_has)": "Ga at 1.99 Å (5 O), In at 2.07 Å (5 O), In at 2.22 Å (6 O)", "Bader_charge_e": -1.1, "spin": 0.31, "from_the_first_Å": 2.39}], "from_the_chosen_site_Å": 0.24, "film's_change": {"furthest_move": "In by 0.27 Å"}, "atoms_within_3.5_Å_xyz": "O 0.00 0.00 0.00; Ga -0.79 1.36 0.99; Ga 1.41 0.65 -1.07; O 0.04 0.08 -2.39; O 2.49 0.88 0.54; In 0.58 -2.26 1.47; O 0.39 1.45 2.40; O -2.36 0.73 1.71; O 2.35 -2.02 0.34; O -0.68 -3.07 0.11; O -0.85 3.03 0.18; O 1.60 2.45 -1.52; O -0.45 -1.35 3.01; O 2.69 -0.27 -2.04", "formation_energy_eV": {"r²SCAN": 1.75, "HSE06": 2.13, "DD-PBE0": 2.56, "HISS": 2.68, "HSE06, relaxed": 2.16}, "of_which_the_images'_correction_in_r²SCAN_eV": 0.1, "the_hole_as_it_relaxed_in_HSE06_directly,_with_that_method's_lengths_and_spins": {"atoms_with_at_least_0.1_of_the_hole's_spin": [{"atom": "O", "its_metals_(and_how_many_O_each_has)": "Ga at 1.88 Å (4 O), Ga at 1.91 Å (5 O)", "spin": 0.73}, {"atom": "O", "its_metals_(and_how_many_O_each_has)": "Ga at 1.97 Å (5 O), In at 2.05 Å (5 O), In at 2.20 Å (6 O)", "spin": 0.16, "from_the_first_Å": 2.42}], "from_the_chosen_site_Å": 0.27, "from_the_other_charges'_forms_Å": {"+2": 1.3}, "film's_change": {"furthest_move": "In by 0.33 Å", "bonds_broken": "1 In–O"}, "formation_energy_eV": {"HSE06, relaxed": 2.16}}}], "between_the_charges'_forms_in_r²SCAN_Å": {"+2 and +1": 1.3}, "levels_from_the_conduction_edge_eV": {"(+2/0)": {"r²SCAN": -1.69, "HSE06": -1.87, "DD-PBE0": -2.29, "HISS": -2.39, "HSE06, relaxed": -1.91}, "(+2/+1)": {"r²SCAN": -1.62, "HSE06": -1.62, "DD-PBE0": -2.03, "HISS": -2.1, "HSE06, relaxed": -1.66}, "(+1/0)": {"r²SCAN": -1.75, "HSE06": -2.13, "DD-PBE0": -2.56, "HISS": -2.68, "HSE06, relaxed": -2.16}}, "those_levels_over_the_valence_edge_eV": {"(+2/0)": {"r²SCAN": 0.06, "HSE06": 0.93, "DD-PBE0": 1.45, "HISS": 1.4, "HSE06, relaxed": 0.93}, "(+2/+1)": {"r²SCAN": 0.12, "HSE06": 1.18, "DD-PBE0": 1.72, "HISS": 1.69, "HSE06, relaxed": 1.17}, "(+1/0)": {"r²SCAN": 0.0, "HSE06": 0.67, "DD-PBE0": 1.19, "HISS": 1.11, "HSE06, relaxed": 0.68}}, "correlation_energy_U,_the_second_electron's_level_less_the_first's_eV": {"r²SCAN": -0.13, "HSE06": -0.51, "DD-PBE0": -0.53, "HISS": -0.57, "HSE06, relaxed": -0.5}, "note_on_the_runs": "A run of rough relaxations has up to four, with the time of all and the steps of the longest.", "run_times": ["rough r²SCAN relaxations of a search, in our DFT code, 32 runs (180 atoms): 239 to 2,436 s each on 4 vCPUs (AMD EPYC, Intel Xeon).", "relaxations with a learned potential, and not DFT (180 atoms): 7 s on one shared H100.", "r²SCAN relaxation and single point, in our DFT code, 2 runs (180 atoms): 459 to 887 s each on 8 vCPUs (Intel Xeon).", "single points in HSE06, DD-PBE0, HISS, with the search for lower states, in our DFT code, 2 runs (180 atoms): 43 to 141 s each on one H100.", "HSE06 relaxation and single point, in our DFT code, 3 runs (180 atoms): 24 to 67 s each on one H100.", "r²SCAN force constants by finite differences, in our DFT code, 2 runs (180 atoms): 525 to 582 s each on 8 vCPUs (AMD EPYC, Intel Xeon).", "r²SCAN relaxation and single point, in our DFT code (180 atoms): 14 s on one H200.", "rough r²SCAN relaxations of a search, in our DFT code (180 atoms): 62 s on 8 vCPUs (AMD EPYC).", "single points in HSE06, DD-PBE0, HISS, with the search for lower states, in our DFT code (180 atoms): 44 s on one H200.", "HSE06 relaxation and single point, in our DFT code (180 atoms): 23 s on one H200.", "single points in r²SCAN, HSE06, DD-PBE0, HISS, with the search for lower states, in our DFT code (180 atoms): 140 s on one H200.", "single points in HSE06, with the search for lower states, in our DFT code (180 atoms): 39 s on one H200."]}